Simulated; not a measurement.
{"formula": "AgSn2Se4", "space_group": "Fd-3m", "property": "plasma frequency and Fermi velocity", "method": {"name": "r²SCAN+rVV10", "program": "The DFT code and BoltzTraP2 26.3.1", "known_error": "In our tests on 28 metals, its plasma frequencies missed the measured ones by 13% in the median and were mostly too high, most of all in the magnets Fe and FeSn, at 1.7 and 2.6 times the measured."}, "notes": ["BoltzTraP2 interpolated the bands from 29 irreducible k-points. The sums over the Fermi surface are at 300 K, without spin–orbit coupling. The plasma frequency is Drude's, unscreened. All electrons are taken to have one mean free path λ, which isn't calculated. Correlations that make electrons heavier are left out."], "structure": {"origin_choice": 2, "cell": {"a": 11.374}, "sites": [["Ag", "8a", 0.125, 0.125, 0.125], ["Sn", "16d", 0.5, 0.5, 0.5], ["Se", "32e", 0.256, 0.256, 0.256]], "relaxed_in": "r²SCAN+rVV10", "starting_structure": "a calculated one from the Alexandria database"}, "values": {"plasma_frequency_eV": 3.02, "rms_fermi_velocity_1e5_m_per_s": 4.51, "resistivity_times_mean_free_path_1e-16_ohm_m2": 25.7}, "ground_state": {"method": "r²SCAN+rVV10", "program": "dft", "energy_above_hull_meV_per_atom": 52, "magnetic_order": "none"}, "notes_on_the_results": {"notes": ["On their own k-mesh, these sums have 0.45 states per eV and atom at the Fermi level."]}, "run_times": {"this_property": ["r²SCAN+rVV10 single point with band energies (14 atoms, 5×5×5 k-mesh, bands at 16 k-points): 12 s on 4 vCPUs (AMD EPYC).", "r²SCAN+rVV10 single point with band energies, 2 runs (14 atoms, 5×5×5 k-mesh): 7 s (bands at 29 k-points) and 33 s (bands at 320 k-points) on 16 vCPUs (AMD EPYC).", "BoltzTraP2, band interpolation and Boltzmann transport, 2 runs (14 atoms, 4 bands): 2 s (16 irreducible k-points) and 2 s (29 irreducible k-points) on 4 vCPUs (Intel Xeon).", "Together these used 12 vCPU-minutes."]}}